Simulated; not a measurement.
{"formula": "EuMo6Se8", "space_group": "R-3", "property": "band gap", "method": {"name": "HSE06, without phonons or spin–orbit coupling", "program": "dft", "known_error": "In our tests HSE06 left no gap in two magnets that are measured to have one of about 1 eV or more."}, "notes": ["The calculation keeps the crystal's symmetry, so it could miss a gap that needs orbitals or charges to order, or atoms to pair.", "The remaining notes are on the crystal's structure and ground state.", "r²SCAN can make the volume of a compound of divalent Eu 5% too small.", "r²SCAN can choose the wrong magnetic order in a metal."], "caution": "The crystal's structure or ground state is in some doubt; see the notes after the results.", "values": {"band_gap_eV": 0.0}, "structure": {"cell": {"a": 9.598, "c": 12.063}, "sites": [["Eu", "3a", 0, 0, 0], ["Mo", "18f", 0.0146, 0.1666, 0.4083], ["Se", "6c", 0, 0, 0.243], ["Se", "18f", 0.0021, 0.3718, 0.2506]], "relaxed_in": "r²SCAN", "starting_structure": "a calculated one from the Materials Project"}, "ground_state": {"method": "r²SCAN", "program": "dft", "energy_above_hull_meV_per_atom": 0, "band_gap_eV": 0.0, "magnetic_order": "antiferromagnetic", "kind_of_order_is_decided_in_this_method": false}, "notes_on_the_results": {"notes": ["The remaining notes are on the crystal's structure and ground state.", "The magnetic order is undecided, since the lowest states are too close to rank with confidence.", "A distortion to a lower symmetry strains the crystal by up to 0.7% and shifts atoms by up to 0.03 Å, which is averaged out in the structure that is given.", "The ground state's Fermi level lies about 0.3 eV below a gap of about 1.1 eV, with 4 holes between them for every 30 atoms. r²SCAN puts europium's filled 4f states too high, which often closes a gap. In that functional the crystal's electrons nearly fill whole bands, so the real one may well be a semiconductor."]}, "run_times": {"this_property": ["HSE06 single point with band energies, 2 runs (30 atoms, 18 k-points, bands at 16 k-points, spin-polarised): 4.2 to 5.4 min each on 32 vCPUs (AMD EPYC).", "PBEsol+U single point, 4 runs (30 atoms, 9 k-points, spin-polarised): 42 s to 2.0 min each on 4 vCPUs (AMD EPYC), summing to 4.2 min.", "PBEsol+U search for the lowest filling of the orbitals (30 atoms, 9 k-points, spin-polarised, light settings): 4.4 min on 16 vCPUs (AMD EPYC).", "Together these used 6.6 vCPU-hours."]}}